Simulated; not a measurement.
{"formula": "Na3PdSc3O8", "space_group": "R-3m", "property": "Bader charges", "method": {"name": "r²SCAN, with Bader's analysis of the density", "program": "our DFT code", "known_error": "In our tests on over 100 crystals, our DFT code's and VASP's mean charges of an element differed by 0.01 e in the median, and by about 0.3 e at most, in perchlorates, where our DFT code's match a calculation with all the electrons."}, "notes": ["Sites are numbered by element in the order of the structure's list, and are given only where an element's atoms differ by 0.05 e or more.", "A Bader charge is not an oxidation state: in a salt it's usually smaller, and in an alloy it also counts how the atoms share the space.", "Our own script averages the atoms' charges, and gives any maximum of the density on a bond between two like atoms of a non-metal or metalloid to those atoms.", "The remaining notes are on the crystal's structure and ground state.", "In our tests on compounds of Rh, Ir, Pd, Pt or Au with oxygen or a halogen, the gap in r²SCAN was typically 30 to 50% narrower than HSE06's, which may itself be too wide."], "structure": {"cell": {"a": 6.241, "c": 16.267}, "sites": [["Na", "9d", 0.5, 0, 0.5], ["Pd", "3a", 0, 0, 0], ["Sc", "9e", 0.5, 0, 0], ["O", "6c", 0, 0, 0.2666], ["O", "18h", 0.1602, 0.8398, 0.0663]], "relaxed_in": "r²SCAN", "starting_structure": "a calculated one from the Alexandria database"}, "values": {"mean_charges_e": {"Na": 0.87, "Pd": 1.38, "Sc": 2.07, "O": -1.27}, "charges_of_unlike_sites_e": {"O1": -1.44, "O2": -1.22}, "mean_basin_volumes_Å3": {"Na": 8.1, "Pd": 11.3, "Sc": 8.4, "O": 15.2}}, "ground_state": {"method": "r²SCAN", "program": "our DFT code", "energy_above_hull_meV_per_atom": 9, "magnetic_order": "none"}, "run_times": {"this_property": ["Our DFT code, r²SCAN single point with Bader charges (15 atoms, 6×6×6 k-mesh): 21 s on 4 vCPUs (Intel Xeon)."]}}